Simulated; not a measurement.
{"formula": "MgV2O4", "space_group": "P1", "property": "Bader charges", "method": {"name": "r²SCAN+U (U = 1 eV on V), with Bader's analysis of the density", "program": "our DFT code", "known_error": "In our tests on over 100 crystals, our DFT code's and VASP's mean charges of an element differed by 0.01 e in the median, and by about 0.3 e at most, in perchlorates, where our DFT code's match a calculation with all the electrons."}, "notes": ["Sites are numbered by element in the order of the structure's list, and are given only where an element's atoms differ by 0.05 e or more.", "A Bader charge is not an oxidation state: in a salt it's usually smaller, and in an alloy it also counts how the atoms share the space.", "Our own script averages the atoms' charges, and gives any maximum of the density on a bond between two like atoms of a non-metal or metalloid to those atoms.", "The remaining notes are on the crystal's structure and ground state.", "In our tests on oxides, the gap in r²SCAN with a U missed measured ones by 0.5 eV on average, and was about as often too wide as too narrow.", "r²SCAN+U can choose the wrong magnetic order, or give one to a crystal that really has none.", "With a U, an order of the d orbitals can distort a crystal far more than it really does."], "caution": "The crystal's structure or ground state is in some doubt; see the notes after the results.", "values": {"mean_charges_e": {"Mg": 1.75, "V": 1.92, "O": -1.4}, "charges_of_unlike_sites_e": {"O1": -1.38, "O2": -1.43, "O3": -1.37, "O4": -1.41, "O5": -1.38, "O6": -1.33, "O7": -1.37, "O8": -1.46, "O9": -1.44, "O10": -1.4, "O11": -1.38, "O12": -1.38, "O13": -1.42, "O14": -1.37, "O15": -1.41, "O16": -1.45, "O17": -1.38, "O18": -1.42, "O19": -1.38, "O20": -1.38, "O21": -1.46, "O22": -1.42, "O23": -1.33, "O24": -1.37, "O25": -1.38, "O26": -1.39, "O27": -1.44, "O28": -1.42, "O29": -1.4, "O30": -1.37, "O31": -1.42, "O32": -1.45}, "mean_basin_volumes_Å3": {"Mg": 4.6, "V": 8.5, "O": 13.2}}, "structure": {"cell": {"a": 5.937, "b": 5.945, "c": 19.711, "alpha": 89.86, "beta": 81.68, "gamma": 60.37}, "sites": [["Mg", "1a", 0, 0, 0], ["Mg", "1a", 0.0033, 0.4964, 0.499], ["Mg", "1a", 0.0691, 0.213, 0.655], ["Mg", "1a", 0.2512, 0.1223, 0.3746], ["Mg", "1a", 0.5, 0.7487, 0.2492], ["Mg", "1a", 0.5031, 0.2476, 0.7499], ["Mg", "1a", 0.5666, 0.9632, 0.9061], ["Mg", "1a", 0.7505, 0.3744, 0.124], ["V", "1a", 0.0037, 0.5004, 0.9994], ["V", "1a", 0.0639, 0.7126, 0.1574], ["V", "1a", 0.25, 0.6284, 0.8766], ["V", "1a", 0.436, 0.0356, 0.0916], ["V", "1a", 0.4378, 0.537, 0.5945], ["V", "1a", 0.4981, 0.0023, 0.4995], ["V", "1a", 0.4984, 0.2494, 0.2492], ["V", "1a", 0.4979, 0.4997, 0.9993], ["V", "1a", 0.5048, 0.7543, 0.7499], ["V", "1a", 0.5651, 0.4639, 0.4062], ["V", "1a", 0.7519, 0.8762, 0.627], ["V", "1a", 0.9345, 0.786, 0.3422], ["V", "1a", 0.9366, 0.2881, 0.8438], ["V", "1a", 0.9978, 0.7527, 0.7495], ["V", "1a", 0.9994, 0.0017, 0.4999], ["V", "1a", 0.9996, 0.2483, 0.2495], ["O", "1a", 0.1048, 0.7048, 0.5614], ["O", "1a", 0.1074, 0.2032, 0.0592], ["O", "1a", 0.1253, 0.6804, 0.0588], ["O", "1a", 0.1277, 0.9516, 0.3085], ["O", "1a", 0.1293, 0.4234, 0.31], ["O", "1a", 0.129, 0.9277, 0.8103], ["O", "1a", 0.1329, 0.4563, 0.8107], ["O", "1a", 0.136, 0.1755, 0.5539], ["O", "1a", 0.3658, 0.791, 0.9393], ["O", "1a", 0.368, 0.3335, 0.9396], ["O", "1a", 0.3681, 0.8227, 0.4393], ["O", "1a", 0.3715, 0.0671, 0.1914], ["O", "1a", 0.3721, 0.296, 0.4404], ["O", "1a", 0.3766, 0.5686, 0.6926], ["O", "1a", 0.3916, 0.543, 0.1901], ["O", "1a", 0.4062, 0.0396, 0.6883], ["O", "1a", 0.6031, 0.4557, 0.8116], ["O", "1a", 0.6072, 0.9533, 0.3092], ["O", "1a", 0.6273, 0.4298, 0.3076], ["O", "1a", 0.629, 0.6744, 0.0589], ["O", "1a", 0.6291, 0.929, 0.8053], ["O", "1a", 0.6295, 0.2013, 0.0581], ["O", "1a", 0.6321, 0.1758, 0.5618], ["O", "1a", 0.6338, 0.706, 0.561], ["O", "1a", 0.8679, 0.0759, 0.1897], ["O", "1a", 0.8675, 0.8192, 0.4425], ["O", "1a", 0.8693, 0.0406, 0.6889], ["O", "1a", 0.87, 0.5453, 0.1909], ["O", "1a", 0.8717, 0.5808, 0.6899], ["O", "1a", 0.8747, 0.3197, 0.9417], ["O", "1a", 0.8912, 0.2933, 0.4399], ["O", "1a", 0.9066, 0.7893, 0.9385]], "relaxed_in": "r²SCAN+U (U = 1 eV on V)", "starting_structure": "a calculated one from the Alexandria database"}, "ground_state": {"method": "r²SCAN+U", "program": "our DFT code", "energy_above_hull_meV_per_atom": 52, "magnetic_order": "ferrimagnetic", "kind_of_order_is_decided_in_this_method": false}, "notes_on_the_results": {"notes": ["The remaining notes are on the crystal's structure and ground state.", "The crystal's relaxation began in space group Cm with 56 atoms in the primitive cell, and didn't keep that symmetry.", "The crystal lies 52 meV per atom above another structure of this formula, one from the Materials Project in space group I4_1/a.", "The magnetic order is undecided, since the lowest states are too close to rank with confidence."]}, "run_times": {"this_property": ["Our DFT code, r²SCAN+U single point with Bader charges (56 atoms, 96 k-points, spin-polarised): 23 min on 16 vCPUs (Intel Xeon)."]}}